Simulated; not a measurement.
{"formula": "Rb2PtTeSe", "space_group": "Imm2", "property": "spin–orbit splittings at the band edges", "method": {"name": "r²SCAN with spin–orbit coupling", "program": "dft", "known_error": "In our tests on 11 semiconductors with no atom heavier than tellurium, r²SCAN's split-off energies were typically 5% under the measured ones (in Carrier and Wei, arXiv:cond-mat/0403409), while its gaps are usually too narrow, and its spin splittings have had only one test against measurement (Sakano et al., arXiv:1205.3005)."}, "notes": ["The bands, and so the gap, were made self-consistent with spin–orbit coupling, with no atom moved.", "Coordinates of k are in the reciprocal axes of the conventional cell.", "The remaining notes are on the crystal's structure and ground state.", "Without spin–orbit coupling, a narrow gap in r²SCAN+rVV10 of a compound of Sb, Te, Hg or Tl can be too wide as well as too narrow."], "structure": {"cell": {"a": 3.887, "b": 10.382, "c": 7.817}, "sites": [["Rb", "4d", 0, 0.1979, 0], ["Pt", "2a", 0, 0, 0.4746], ["Te", "2b", 0, 0.5, 0.1999], ["Se", "2b", 0, 0.5, 0.7686]], "relaxed_in": "r²SCAN+rVV10", "starting_structure": "a calculated one from the Open Quantum Materials Database"}, "values": {"r²SCAN_gap_without_the_coupling_eV": 1.21, "r²SCAN_gap_with_the_coupling_eV": 1.14, "valence_top_at": "near k = (0, 0.17, 0)", "conduction_bottom_at": "near k = (0.26, 0, 0.51)", "valence_spin_splitting_meV": 18, "valence_spin_splitting_coefficient_α_eV_Å": 0.1, "conduction_spin_splitting_meV": 64}, "ground_state": {"method": "r²SCAN+rVV10", "program": "dft", "energy_above_hull_meV_per_atom": 16, "magnetic_order": "none"}, "notes_on_the_results": {"notes": ["Without the coupling, the valence edge at Γ has three levels within 1.06 eV. With it, the second pair of levels there lies 432 meV lower than the first, and the third 1.26 eV lower. The closest fit to one threefold level has a split-off energy of 636 meV. That doesn't count as a value, since levels so far apart may be unrelated, and fit by chance.", "Without the coupling, the conduction edge isn't a threefold level that lies clear of the other bands, so it gets no split-off energy.", "Spins at the valence edge: the band's two branches lie 18 meV apart. The edge lies 0.101 Å⁻¹ from Γ, where time reversal makes them meet, and 7.4 meV higher than the band there. Near Γ they part by 2αk, with a linear coefficient α of 0.10 eV Å along [0 1 0] and next to nothing across it. The spins keep mostly to one axis, along [1 0 0]. Their component along it makes up 98% of their squared length, with each direction of k weighted by its splitting squared. Rashba's pattern makes up 37% of the spins' squared length, with the same weights.", "Spins at the conduction edge: the band's two branches lie 64 meV apart, with their spins along [0 1 0]. The edge is a valley away from the k-points at which time reversal makes them meet, so it has no linear coefficient."]}, "run_times": {"this_property": ["r²SCAN single point, 2 runs (5 atoms): 5 s (72 k-points) and 9 s (288 k-points) on 4 vCPUs (AMD EPYC).", "r²SCAN single point with band energies, 4 runs (5 atoms, 72 k-points): from 5 s (bands at 15 k-points) to 10 s (bands at 78 k-points) on 4 vCPUs (AMD EPYC), summing to 30 s.", "r²SCAN+SOC single point with band energies (5 atoms, 72 k-points, with a search for the band edges over many further k-points): 20 s on 16 vCPUs (Intel Xeon).", "Together these used 8.3 vCPU-minutes."]}}